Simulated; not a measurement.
{"title": "Selective deposition: binding and first reactions of PhPO₃H₂ [phenylphosphonic acid] on bare W(110)", "notation": "A star marks what is bound to the surface.", "series": [{"series": "Selective deposition: PhPO₃H₂ [phenylphosphonic acid] on each surface", "what_changes": "the surface"}, {"series": "Selective deposition: each inhibitor on bare W(110)", "what_changes": "the inhibitor"}], "method": {"slab": "The slab was cut from the bulk crystal, with 4 atomic layers. The lowest 2 are held at the bulk's places. For this record DFT relaxed all but the 32 held atoms of the slab's 64 (W₆₄), in a periodic cell of 10.95 by 10.95 Å at 109° (1.13 nm²) that is 27.5 Å high.", "dft": "Plane-wave PAW DFT, with a cutoff of 540 eV (around which the plane waves fade out), a 3×3 mesh of k-points centred on Γ, Gaussian smearing of 0.2 eV and a dipole correction. Each gas is one molecule in a box, at the same cutoff. Structures were converged on r²SCAN+rVV10's own forces, to 0.03 eV/Å unless a doubt says otherwise, by our optimiser, in which a learned potential only chooses the next point. Each energy is then a single point with a search for lower electronic states, magnetic ones included. The values in optB88-vdW, rev-vdW-DF2 and RPBE are such single points on r²SCAN+rVV10's structures, and not those methods' own minima or saddles. RPBE has no dispersion term, so can put a state that dispersion binds, as it does a large adsorbed molecule, far too high.", "search_for_poses": "Poses of the whole molecule were proposed by the learned potential PET-MAD-S 1.6.0 and another learned potential, from 240 starts and by brief heating. DFT relaxed 6 of the lowest. The bound state is the lowest that stayed whole, of those and of the reactions' own starts, and a lower one may exist.", "search_for_reactions": "The sorts of reaction were chosen by rule, from the molecule's groups and the face's sites. Each was searched with the potential PET-MAD (PET-MAD-S 1.6, learned from r²SCAN without spin), with D3(BJ) added, from many docked starts at a few sites of each kind and from the lowest poses, by climbing from half-made bonds and by driving them. DFT followed the likeliest paths of the likeliest sorts, going by their tops and by how firmly their products are held. A product is its own path's, and a lower one may lie at another site. A saddle has a negative curvature in DFT, and was followed down on both sides. No barrier was searched for between the gas, the bound state and a path's own start. A lower path, or another reaction altogether, may exist.", "warnings": "The optimiser's points go through the program's interface for dynamics, which can warn of a trajectory's energy whenever the search jumps to an unrelated structure. A real change of electronic state at a given structure shows against its single point, and is then listed as a doubt.", "states": "All of these are r²SCAN+rVV10's, unless a key names another method. An atom's number is its place in the cell, and a bonded neighbour is any atom within about 1.3 times the sum of the covalent radii, which at a saddle can be a mere contact. Energies count from the surface before the step, with any arriving gas far away. An imaginary wavenumber is from DFT's curvature along a direction that the optimiser's model gave, so its size is a lower limit. Where a molecule has no bound empty level, its LUMO is a state of its box. A d band's centre is taken from 10 eV below the Fermi level to 5 eV above. The dipole is the whole cell's, and is positive where its positive end is on top. Lists of vibrations hold the other atoms still, and so can give a smaller imaginary one. Positions are those of the molecule and the atoms that hold it, with the vacuum along +z."}, "known_errors": ["This method's transition states missed our check against measurements: r²SCAN+rVV10 put 18 of 19, mostly of small molecules on silicon and metals, lower against the gas than experiments do, and was off by 0.38 eV on average (76% of their mean size, or 3.7 decades in a rate at 250 °C), and rev-vdW-DF2 by 0.30 eV (59%). A second check judged r²SCAN+rVV10's mean errors by pass marks that we fixed beforehand. Its measurements are mostly of small molecules, and its desorptions mostly of weakly bound ones, near 200 K. The 55 free-energy barriers to desorption from metals were 22% off, mostly too high, which passes, but is no better than guessing one value for all (rev-vdW-DF2 was 30% off, mostly too low, and misses). Without Au and Ag r²SCAN+rVV10's error is 32%, which would miss. The 31 on bare oxides and graphite were 18% off, which passes (rev-vdW-DF2 was 29% off, and misses). The 20 prefactors of desorption were 1.5 decades off, mostly too high, which only just passes, but is no better than guessing one value for all. The 16 free-energy barriers to a first reaction on metals were 26% off, mostly too low, which misses (rev-vdW-DF2 was 26% off, mostly too low, and misses). The 14 free-energy barriers to a layer's decomposition on metals were 51% off, mostly too high, which misses, and is no better than guessing one value for all (rev-vdW-DF2 was 50% off, and misses). The worst was four times too high, in a perfect layer that left its fragments no free site, and 3 more layers gave no value. The 10 chances that a precursor reacts at a collision were 4.2 decades off, too high in 8, which misses, and is no better than guessing one value for all (rev-vdW-DF2 was 4.0 decades off, too high in 8, and misses). About half of those references are our estimates from the dose that saturates a face, whereas the calculation is for its best site. The 12 chances that H₂ or CH₄ reacts at a collision with a metal were 1.6 decades off, too high in 12, which passes (rev-vdW-DF2 was 1.0 decades off, too high in 10, and passes). The 43 full layers' densities were 27% off, which misses. On metals the outcome was right for 42 of 43 molecules that react on heating, and 18 of 27 that leave whole, which misses. Another 5 of its slowest cases hadn't ended. No rate was checked for a precursor of Mo, Ru or Hf, on a native oxide, or for any precursor on a layer.", "In r²SCAN+rVV10, 39 bound states moved by 0.02 eV on average (1% of the binding), and by 0.2 eV at most. The tops of 34 fastest reactions moved by 0.11 eV (11% of the barrier): four were lower by 0.1 to 0.5 eV, and three were higher, the worst by 0.8 and 1.2 eV. Once a slower reaction's top fell by 0.5 eV, which made it the fastest. Both searches share their potentials and their rules for sites, so they can miss the same path.", "Outside the rates, energies are electronic ones, extrapolated to no smearing, with no zero-point, thermal or entropy terms and no spin–orbit coupling. They hold for this slab and coverage, and the slab's size wasn't varied for this case.", "The face is one ideal slab, without steps, defects or impurities other than any that its description names, and it carries one such molecule in each cell.", "These are calculated steps on ideal slabs, and no forecast of whether or where a film grows, even where the methods agree. A rule that we built on such steps called 22 of 50 published cases of selective deposition rightly (44%), where always saying “no selectivity” gets 25."], "binding": {"value": {"quantity": "adsorption energy, which is negative where it binds. With its sign turned it's the barrier to desorption, if none lies in the way of adsorption", "eV": {"r²SCAN+rVV10": -4.45, "optB88-vdW": -3.56, "rev-vdW-DF2": -3.86, "RPBE": -1.62}, "agreement": "The slab's 3 methods with dispersion agree on the sign, and span 0.89 eV, or 20% of r²SCAN+rVV10's value. RPBE, without dispersion, has the same sign as r²SCAN+rVV10."}, "relaxed_poses_above_the_lowest_in_r²SCAN+rVV10_eV": "0.00 (it reacted), 1.58, 1.60, 1.73, 2.00, 2.05. These are the relaxations' own energies, before any search for a lower magnetic state.", "held_by": "10 bonds between its C and the face's W and 1 bond between its O and the face's W", "shortest_distances_Å": {"its C to the face's W": 2.17, "its O to the face's W": 2.11}, "its_most_stretched_bond": "C–C, by 7%", "states": {"the surface alone": {"bonded_neighbours_Å": {"W51": "10 W at 2.68 to 3.16", "W55": "10 W at 2.68 to 3.16"}, "bader_charges_e": {"W51": -0.06, "W55": -0.06}, "work_function_eV": 4.99, "d_band_centres_from_the_fermi_level_eV": {"W51": -0.2, "W55": -0.2}, "dipole_e_Å": 0.06}, "the free molecule": {"bonded_neighbours_Å": {"P66": "O65 1.47, O67 1.59, O68 1.61, C69 1.78", "C69": "C74 1.39, C70 1.40, P66 1.78", "C73": "H80 1.08, C74 1.39, C72 1.39"}, "bader_charges_e": {"P66": 3.65, "C69": -0.71, "C73": -0.01}, "homo_lumo_gap_eV": {"r²SCAN+rVV10": 5.07}}, "the bound molecule": {"bonded_neighbours_Å": {"W51": "C73 2.18, C74 2.41, C72 2.59, 10 W at 2.72 to 3.18", "W55": "C69 2.17, C70 2.56, C74 2.61, 10 W at 2.73 to 3.21", "P66": "O65 1.52, O67 1.57, O68 1.59, C69 1.74", "C69": "C70 1.47, C74 1.49, P66 1.74, W55 2.17", "C73": "H80 1.08, C74 1.44, C72 1.46, W51 2.18"}, "bader_charges_e": {"W51": 0.35, "W55": 0.33, "P66": 3.66, "C69": -1.02, "C73": -0.21, "sum over the atoms from the gas": -1.47}, "work_function_eV": 3.83, "dipole_e_Å": 0.78}}, "vibrations": {"method": "r²SCAN+rVV10, harmonic, with imaginary wavenumbers written as negative", "moving_atoms": "C6H7O3P", "zero_point_energy_less_the_reactants_eV": -0.13, "wavenumbers_per_cm": [3777, 3161, 3154, 3088, 3003, 2973, 2871, 1397, 1352, 1339, 1316, 1260, 1234, 1107, 1088, 1073, 1062, 1013, 984, 980, 964, 935, 927, 905, 873, 870, 848, 725, 685, 676, 654, 624, 576, 553, 538, 533, 464, 392, 358, 348, 275, 261, 250, 245, 210, 195, 150, 131, 112, 106, 63]}, "positions_Å": "W51 12.75 10.31 12.70; W52 11.83 12.92 12.65; W54 16.46 7.71 12.81; W55 15.57 10.32 12.73; W56 14.61 12.90 12.74; O65 16.40 7.84 14.91; P66 16.47 9.19 15.60; O67 17.93 9.76 15.72; O68 16.03 9.02 17.12; C69 15.33 10.30 14.88; C70 15.47 11.76 14.84; C71 14.32 12.63 14.91; C72 13.02 12.02 14.62; C73 12.81 10.59 14.86; C74 13.96 9.74 14.70; H75 18.52 9.50 14.96; H76 16.57 8.39 17.61; H77 16.42 12.16 15.19; H78 14.38 13.55 15.48; H79 12.15 12.65 14.91; H80 11.95 10.25 15.42; H81 13.84 8.71 15.05"}, "reactions": [{"sort": "scission of its O–H bond", "equation": "PhPO₃H₂ → C₆H₆O₃P* + H*, by O–H scission", "reacting_bonds": {"where_the_path's_search_began": "over one W atom", "bonds_to_break": ["O68–H76"], "pairs_that_the_search_drew_together": ["H76–W49", "O68–W49"]}, "outcome": "One saddle was found on the path. The product has a lower form, which a learned potential found and DFT relaxed, and the way to it wasn't calculated. The reaction energy is that form's.", "values": [{"quantity": "barrier, from the bound molecule to the highest saddle", "eV": {"r²SCAN+rVV10": 0.09, "optB88-vdW": 0.13, "rev-vdW-DF2": 0.1, "RPBE": 0.21}, "agreement": "The slab's 3 methods with dispersion span 0.04 eV, about a value near zero."}, {"quantity": "energy of the highest saddle, from the reactants apart", "eV": {"r²SCAN+rVV10": -4.36, "optB88-vdW": -3.43, "rev-vdW-DF2": -3.76, "RPBE": -1.41}, "agreement": "The slab's 3 methods with dispersion agree on the sign, and span 0.93 eV, or 21% of r²SCAN+rVV10's value. RPBE, without dispersion, has the same sign as r²SCAN+rVV10."}, {"quantity": "reaction energy with all the products on the surface, from the reactants apart", "eV": {"r²SCAN+rVV10": -6.34, "optB88-vdW": -5.31, "rev-vdW-DF2": -5.6, "RPBE": -3.17}, "agreement": "The slab's 3 methods with dispersion agree on the sign, and span 1.03 eV, or 16% of r²SCAN+rVV10's value. RPBE, without dispersion, has the same sign as r²SCAN+rVV10."}], "notes": ["In the potential, 1 of the 45 paths that were found reached the product with no saddle."], "states": [{"state": "the path's start", "is": "a minimum", "energy_eV": -4.45, "lengths_Å": {"O68–H76": 1.0, "H76–W49": 2.51, "O68–W49": 3.2}, "bonded_neighbours_Å": {"W49": "10 W at 2.64 to 3.21", "O68": "H76 1.00, P66 1.57", "H76": "O68 1.00"}, "bader_charges_e": {"W49": -0.12, "O68": -1.44, "H76": 0.56, "sum over the atoms from the gas": -1.47}, "work_function_eV": 3.82, "dipole_e_Å": 0.78, "other_bonds_since_the_reactants": "W51–C72, W51–C73, W51–C74, W52–C69, W52–C70, W52–C74, W55–C72, W56–C70 and 3 more formed"}, {"state": "the saddle", "is": "a saddle", "energy_eV": -4.36, "lengths_Å": {"O68–H76": 1.16, "H76–W49": 2.08, "O68–W49": 2.56}, "imaginary_wavenumber_per_cm": 889, "bonded_neighbours_Å": {"W49": "H76 2.08, 10 W at 2.70 to 3.19", "O68": "H76 1.16, P66 1.57", "H76": "O68 1.16, W49 2.08"}, "bader_charges_e": {"W49": 0.05, "O68": -1.42, "H76": 0.29, "sum over the atoms from the gas": -1.71}, "work_function_eV": 3.88, "dipole_e_Å": 0.75, "other_bonds_since_the_reactants": "W51–C72, W51–C73, W51–C74, W52–C69, W52–C70, W52–C74, W55–C72, W56–C70 and 3 more formed"}, {"state": "the path's end", "is": "a minimum", "energy_eV": -6.04, "lengths_Å": {"O68–H76": 2.35, "H76–W49": 2.02, "O68–W49": 2.12}, "bonded_neighbours_Å": {"W49": "H76 2.02, O68 2.12, 10 W at 2.74 to 3.22", "O68": "P66 1.53, W49 2.12", "H76": "W50 1.92, W61 1.95, W49 2.02"}, "bader_charges_e": {"W49": 0.48, "O68": -1.49, "H76": -0.46, "sum over the atoms from the gas": -2.45}, "work_function_eV": 4.01, "dipole_e_Å": 0.66, "other_bonds_since_the_reactants": "W50–H76, W51–C72, W51–C73, W51–C74, W52–P66, W52–C69, W52–C70, W52–C74 and 6 more formed"}, {"state": "the settled product", "bonded_neighbours_Å": {"W49": "O68 2.08, 10 W at 2.72 to 3.21", "O68": "P66 1.54, W49 2.08", "H76": "W62 1.92, W61 2.03, W50 2.05"}, "bader_charges_e": {"W49": 0.37, "O68": -1.49, "H76": -0.5}, "work_function_eV": 3.98, "dipole_e_Å": 0.69}], "vibrations_at_its_top": {"method": "r²SCAN+rVV10, harmonic, with imaginary wavenumbers written as negative", "moving_atoms": "C6H7O3PW", "zero_point_energy_less_the_reactants_eV": -0.27, "wavenumbers_per_cm": [3777, 3160, 3156, 3050, 3035, 2876, 1394, 1350, 1339, 1316, 1295, 1262, 1233, 1108, 1089, 1081, 1053, 1008, 977, 977, 961, 931, 906, 873, 868, 848, 817, 727, 687, 670, 627, 576, 556, 543, 536, 501, 441, 368, 346, 283, 263, 254, 242, 221, 206, 178, 158, 138, 136, 131, 125, 108, 73, -897]}, "positions_Å": {"the saddle": "W49 3.64 5.19 12.67; W51 5.47 -0.01 12.71; W52 4.55 2.60 12.70; W55 8.24 -0.02 12.66; W56 7.30 2.59 12.73; W64 1.79 2.59 12.80; O65 1.97 2.66 14.89; P66 3.23 3.32 15.46; O67 3.20 3.16 17.04; O68 3.30 4.86 15.19; C69 4.64 2.49 14.86; C70 5.98 3.10 14.77; C71 7.17 2.29 14.89; C72 7.02 0.85 14.62; C73 5.73 0.20 14.87; C74 4.55 1.02 14.74; H75 2.41 3.53 17.45; H76 2.50 5.19 14.42; H77 6.05 4.13 15.11; H78 8.01 2.65 15.46; H79 7.90 0.25 14.91; H80 5.69 -0.72 15.45; H81 3.61 0.58 15.08", "the settled product": "W49 3.66 5.18 12.78; W50 2.76 7.74 12.63; W51 5.46 0.00 12.72; W52 4.55 2.60 12.69; W55 8.24 -0.03 12.65; W56 7.31 2.59 12.72; W61 0.89 5.17 12.64; W62 -0.02 7.75 12.63; W64 1.79 2.60 12.80; O65 1.99 2.81 14.85; P66 3.28 3.50 15.33; O67 3.23 3.54 16.91; O68 3.47 4.95 14.84; C69 4.65 2.53 14.85; C70 6.00 3.11 14.76; C71 7.18 2.29 14.87; C72 7.00 0.85 14.62; C73 5.70 0.22 14.88; C74 4.54 1.07 14.77; H75 2.50 4.07 17.26; H76 1.27 6.85 13.72; H77 6.09 4.15 15.09; H78 8.03 2.63 15.45; H79 7.87 0.23 14.92; H80 5.65 -0.70 15.44; H81 3.59 0.65 15.11"}}, {"sort": "scission of one of its C–H bonds", "equation": "PhPO₃H₂ → C₆H₆O₃P* + H*, by C–H scission", "reacting_bonds": {"where_the_path's_search_began": "at a C bonded to two C and one H, with the molecule's H brought to a W atom bonded to ten W, and its C to a W atom bonded to ten W", "bonds_to_break": ["C72–H79"], "pairs_that_the_search_drew_together": ["H79–W52", "C72–W51"]}, "outcome": "One saddle was found on the path.", "values": [{"quantity": "barrier, from the bound molecule to the highest saddle", "eV": {"r²SCAN+rVV10": 0.97, "optB88-vdW": 0.95, "rev-vdW-DF2": 0.91, "RPBE": 0.94}, "agreement": "The slab's 3 methods with dispersion span 0.06 eV, or 6% of r²SCAN+rVV10's value."}, {"quantity": "energy of the highest saddle, from the reactants apart", "eV": {"r²SCAN+rVV10": -3.48, "optB88-vdW": -2.61, "rev-vdW-DF2": -2.95, "RPBE": -0.68}, "agreement": "The slab's 3 methods with dispersion agree on the sign, and span 0.87 eV, or 25% of r²SCAN+rVV10's value. RPBE, without dispersion, has the same sign as r²SCAN+rVV10."}, {"quantity": "reaction energy with all the products on the surface, from the reactants apart", "eV": {"r²SCAN+rVV10": -4.58, "optB88-vdW": -3.61, "rev-vdW-DF2": -3.93, "RPBE": -1.66}, "agreement": "The slab's 3 methods with dispersion agree on the sign, and span 0.97 eV, or 21% of r²SCAN+rVV10's value. RPBE, without dispersion, has the same sign as r²SCAN+rVV10."}], "states": [{"state": "the saddle", "is": "a saddle", "energy_eV": -3.48, "lengths_Å": {"C72–H79": 1.67, "H79–W52": 1.82, "C72–W51": 2.44}, "imaginary_wavenumber_per_cm": 1136, "bonded_neighbours_Å": {"W51": "C73 2.15, C74 2.39, C72 2.44, 10 W at 2.69 to 3.20", "W52": "H79 1.82, C72 2.18, 10 W at 2.65 to 3.22", "C72": "C73 1.47, C71 1.48, W52 2.18, W51 2.44, W56 2.52", "H79": "W52 1.82"}, "bader_charges_e": {"W51": 0.37, "W52": 0.34, "C72": -0.46, "H79": -0.14, "sum over the atoms from the gas": -1.75}, "work_function_eV": 3.91, "dipole_e_Å": 0.73, "other_bonds_since_the_reactants": "W51–C73, W51–C74, W54–O65, W55–C69, W55–C70, W56–C70, W56–C71 and W56–C72 formed"}, {"state": "the path's end", "is": "a minimum", "energy_eV": -4.58, "lengths_Å": {"C72–H79": 2.7, "H79–W52": 2.03, "C72–W51": 2.52}, "bonded_neighbours_Å": {"W51": "C73 2.16, C74 2.42, C72 2.52, 10 W at 2.70 to 3.18", "W52": "H79 2.03, C72 2.13, 10 W at 2.68 to 3.25", "C72": "C71 1.47, C73 1.48, W52 2.13, W56 2.47, W51 2.52", "H79": "W64 1.90, W52 2.03, W63 2.05"}, "bader_charges_e": {"W51": 0.38, "W52": 0.51, "C72": -0.52, "H79": -0.49, "sum over the atoms from the gas": -2.17}, "work_function_eV": 3.98, "dipole_e_Å": 0.69, "other_bonds_since_the_reactants": "W51–C73, W51–C74, W52–C72, W54–O65, W55–C69, W55–C70, W56–C70, W56–C71 and 3 more formed"}]}], "rates": {"about": "Rates are by transition-state theory, from each named method's energies on r²SCAN+rVV10's structures, with a value for each temperature. The spread is the range of the methods' logarithms. rev-vdW-DF2 and optB88-vdW are close kin, so their agreement shows little. Gases are ideal, with their translation, rigid rotation, symmetry number and spin. Calculated vibrations are r²SCAN+rVV10's harmonic ones, of the whole molecule and of the surface's light atoms that it engages. A small imaginary one counts as real, and any under 50 cm⁻¹ is raised to that. Estimated vibrations come from a rule of ours, which turns a gas's rigid motions into soft vibrations and is fitted to calculated ones, so their prefactors are only typical ones. On 919 calculated states, most of them outside that fit, it misses the free energy's thermal part by 12% on average (about 13-fold in a rate at 280 °C), and by far more with bulky ligands, so it's shifted to match a like calculated state where there is one. Every site is taken to cover 0.2 nm², to match the calculated one, to ignore its neighbours and to trap each molecule that strikes it while it's empty. Desorption follows from that by detailed balance. “At once” marks a constant over kT/h, about 10¹³ s⁻¹, where this theory fails and no spread is given. A reaction's rate is how fast an unreacted site is converted for good, if that were its only reaction. A product can fall back until its by-product leaves, or until a further step uses it up, which is assumed to take a second. Only the time that a site spends unreacted is counted, so a rate can exceed that step's. An H atom that splits off an arriving molecule on a metal is assumed not to return. The rate includes the wait for a molecule, so it can't exceed the collisions, and methods that all reach that limit may still differ on the barrier. Tunnelling, other conformers and a weakly bound molecule's free gliding are left out, so the spread isn't the whole error. These are single steps on an ideal face, and not rates of growth.", "celsius": [150, 250, 350, 450], "gas_pressure_Pa": 10, "log10_collisions_with_a_site_per_second": [4.3, 4.3, 4.2, 4.2], "the_whole_molecule": {"vibrations": "calculated", "entropy_of_adsorption_J_per_mol_K_at_250_C_and_1_bar": -236, "desorption": {"log10_prefactor_per_second_at_250_C": 20.4, "arrhenius_activation_energy_eV_at_250_C": {"r²SCAN+rVV10": 4.53, "rev-vdW-DF2": 3.94, "optB88-vdW": 3.64}, "log10_rate_constant_per_second": {"r²SCAN+rVV10": [-33.6, -23.3, -16.3, -11.3], "rev-vdW-DF2": [-26.6, -17.6, -11.5, -7.1], "optB88-vdW": [-23.0, -14.7, -9.1, -5.1], "spread": [10.6, 8.6, 7.2, 6.2]}}, "log10_share_of_sites_taken_if_it_did_not_react": {"r²SCAN+rVV10": [0.0, 0.0, 0.0, 0.0], "rev-vdW-DF2": [0.0, 0.0, 0.0, 0.0], "optB88-vdW": [0.0, 0.0, 0.0, 0.0], "spread": [0.0, 0.0, 0.0, 0.0]}}, "reactions": [{"equation": "PhPO₃H₂ → C₆H₆O₃P* + H*, by O–H scission", "vibrations": "calculated", "over_its_transition_state_from_the_bound_molecule": {"log10_rate_constant_per_second": {"r²SCAN+rVV10": ["at once", "at once", 13.0, 13.0], "rev-vdW-DF2": ["at once", 13.0, 13.0, 13.0], "optB88-vdW": [12.6, 12.7, 12.7, 12.7], "spread": [null, null, 0.3, 0.3]}}, "log10_reverse_rate_constant_per_second": {"r²SCAN+rVV10": [-9.9, -5.4, -2.4, -0.2], "rev-vdW-DF2": [-8.2, -4.1, -1.3, 0.8], "optB88-vdW": [-8.7, -4.5, -1.6, 0.5], "spread": [1.7, 1.3, 1.1, 1.0]}, "log10_chance_that_a_colliding_molecule_reacts_before_it_leaves": {"r²SCAN+rVV10": [0.0, 0.0, 0.0, 0.0], "rev-vdW-DF2": [0.0, 0.0, 0.0, 0.0], "optB88-vdW": [0.0, 0.0, 0.0, 0.0], "spread": [0.0, 0.0, 0.0, 0.0]}, "log10_rate_per_site_per_second_if_it_were_the_only_reaction": {"r²SCAN+rVV10": [4.3, 4.3, 4.2, 4.2], "rev-vdW-DF2": [4.3, 4.3, 4.2, 4.2], "optB88-vdW": [4.3, 4.3, 4.2, 4.2], "spread": [0.0, 0.0, 0.0, 0.0]}}, {"equation": "PhPO₃H₂ → C₆H₆O₃P* + H*, by C–H scission", "note": "By r²SCAN+rVV10 at 150 °C its H could return within a second, so its rate holds only if that H is carried off.", "vibrations": "calculated and estimated", "over_its_transition_state_from_the_bound_molecule": {"log10_prefactor_per_second_at_250_C": 12.9, "log10_rate_constant_per_second": {"r²SCAN+rVV10": [2.7, 4.6, 5.9, 6.9], "rev-vdW-DF2": [3.4, 5.2, 6.5, 7.3], "optB88-vdW": [2.9, 4.8, 6.1, 7.0], "spread": [0.7, 0.6, 0.6, 0.4]}}, "log10_rate_per_site_per_second_if_it_were_the_only_reaction": {"r²SCAN+rVV10": [2.6, 4.1, 4.2, 4.2], "rev-vdW-DF2": [3.4, 4.2, 4.2, 4.2], "optB88-vdW": [2.9, 4.2, 4.2, 4.2], "spread": [0.8, 0.1, 0.0, 0.0]}}]}, "run_times": ["placing of the adsorbate's starts, by geometry alone: 3 s on 4 vCPUs (AMD EPYC).", "relaxations with a learned potential, and not DFT, 2 runs (81 atoms): 2 to 67 s each on one shared H100.", "anneals by molecular dynamics, and relaxations with a learned potential, and not DFT, 3 runs (81 atoms): 50 to 64 s each on one shared H100.", "search for poses with the learned potential PET-MAD-S 1.6.0 and D3 (81 atoms): 1,117 s on 16 vCPUs (AMD EPYC).", "r²SCAN+rVV10 relaxation, with the learned potential PET-MAD choosing the steps, 9 runs (64 to 81 atoms): 108 to 715 s each on 16 vCPUs (AMD EPYC, Intel Xeon).", "r²SCAN+rVV10 single point, with a search for lower electronic states, 10 runs (64 to 81 atoms): 536 to 2,435 s each on 16 vCPUs (AMD EPYC, Intel Xeon).", "r²SCAN+rVV10 relaxation of a molecule in the DFT code, with the learned potential PET-MAD choosing the steps (17 atoms): 29 s on 8 vCPUs (AMD EPYC).", "r²SCAN+rVV10 single point of a molecule in the DFT code, with a search for lower electronic states (17 atoms): 55 s on 8 vCPUs (AMD EPYC).", "search for the step's paths with the learned potential PET-MAD and D3(BJ), 2 runs (81 atoms): 1,601 to 2,854 s each on 16 vCPUs (AMD EPYC).", "r²SCAN+rVV10 search for saddles and their ends in the DFT code, with the learned potential PET-MAD choosing the steps, 2 runs (81 atoms): 2,046 to 5,026 s each on 32 vCPUs (AMD EPYC, Intel Xeon).", "rev-vdW-DF2 single point, with a search for lower electronic states, 3 runs (64 to 81 atoms): 257 to 329 s each on 16 vCPUs (AMD EPYC).", "optB88-vdW single point, with a search for lower electronic states, 3 runs (64 to 81 atoms): 391 to 913 s each on 16 vCPUs (AMD EPYC, Intel Xeon).", "RPBE single point, with a search for lower electronic states, 3 runs (64 to 81 atoms): 257 to 1,114 s each on 16 vCPUs (AMD EPYC, Intel Xeon).", "rev-vdW-DF2 single point of a molecule in the DFT code, with a search for lower electronic states (17 atoms): 54 s on 8 vCPUs (AMD EPYC).", "optB88-vdW single point of a molecule in the DFT code, with a search for lower electronic states (17 atoms): 43 s on 8 vCPUs (AMD EPYC).", "RPBE single point of a molecule in the DFT code, with a search for lower electronic states (17 atoms): 34 s on 8 vCPUs (AMD EPYC).", "rev-vdW-DF2 single points on 3 structures in the DFT code, with a search for lower electronic states, 2 runs (81 atoms): 983 to 1,147 s each on 16 vCPUs (AMD EPYC).", "optB88-vdW single points on 3 structures in the DFT code, with a search for lower electronic states, 2 runs (81 atoms): 1,317 to 1,473 s each on 16 vCPUs (AMD EPYC).", "RPBE single points on 3 structures in the DFT code, with a search for lower electronic states, 2 runs (81 atoms): 1,022 to 1,461 s each on 16 vCPUs (AMD EPYC).", "r²SCAN+rVV10 force constants by finite differences in the DFT code, 7 runs (64 to 81 atoms): 802 to 10,393 s each on 16 vCPUs (Intel Xeon).", "r²SCAN+rVV10 force constants by finite differences in the DFT code (17 atoms): 1,446 s on 8 vCPUs (Intel Xeon)."]}